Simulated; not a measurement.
{"formula": "Pb4(CO3)Cl6·H2O", "space_group": "P2_1/m", "property": "refractive index and optical absorption", "method": {"name": "r²SCAN+rVV10 by independent particles, moved to HSE06's gap, without excitons, local fields, phonons or spin–orbit coupling", "program": "dft", "known_error": "In our tests on 54 crystals with direct gaps over 1.2 eV, it missed the refractive index measured below the gap by 3% on average, while Abbe numbers were about a quarter too high, and absorption near the edge was often only half the measured."}, "notes": ["If p, d or f levels of Pb form a band edge, spin–orbit coupling mixes them, which can brighten a weak or forbidden transition, though not one that parity forbids, and can shrink the spread between polarisations.", "The onsets share the error of HSE06's gap. In our tests on ten halides of Tl or Pb, HSE06 without spin–orbit coupling missed the measured gap by 0.3 eV on average, either way.", "In our tests on five halides of Tl or Pb, HSE06's gap with the coupling was 0.4 to 1.0 eV narrower than the measured one.", "Coordinates of k are in the reciprocal axes of the conventional cell.", "The remaining notes are on the crystal's structure and ground state.", "The gap in r²SCAN+rVV10 is typically 20 to 30% too narrow, by our tests.", "With spin–orbit coupling a gap in r²SCAN+rVV10 is usually too narrow, so it needn't be nearer the real one than the gap without."], "caution": "Some of these results are doubtful; see the notes after them.", "values": {"refractive_index_at_long_wavelengths": 2.1, "electronic_permittivity": 4.43, "refractive_index_at_589_nm": 2.17, "refractive_index_at_589_nm_by_polarisation": {"at 38° from c": 2.13, "along b": 2.18, "at 40° from a": 2.2}, "birefringence_at_long_wavelengths": 0.067, "birefringence_at_589_nm": 0.073, "abbe_number": 24, "onset_of_direct_absorption_at_1_per_μm_eV": 4.75, "onset_above_band_gap_eV": 0.2, "onset_of_direct_absorption_at_10_per_μm_eV": 5.11, "direct_absorption_at_589_nm_per_μm": 0, "efficiency_of_an_ideal_solar_cell_0.5_μm_thick_by_direct_absorption_percent": 0.0}, "structure": {"cell": {"a": 4.176, "b": 9.162, "c": 16.496, "beta": 91.68}, "sites": [["Pb", "2e", 0.2406, 0.25, 0.4631], ["Pb", "2e", 0.2498, 0.25, 0.9856], ["Pb", "4f", 0.3065, 0.5119, 0.7675], ["H", "4f", 0.258, 0.6667, 0.3976], ["C", "2e", 0.9097, 0.25, 0.7446], ["O", "2e", 0.173, 0.25, 0.7883], ["O", "2e", 0.7466, 0.25, 0.5655], ["O", "4f", 0.2094, 0.6273, 0.2788], ["Cl", "2e", 0.2143, 0.25, 0.2821], ["Cl", "2e", 0.7576, 0.25, 0.1043], ["Cl", "4f", 0.2606, 0.5495, 0.0863], ["Cl", "4f", 0.2666, 0.5296, 0.5869]], "relaxed_in": "r²SCAN+rVV10", "starting_structure": "a measured one from the Crystallography Open Database"}, "ground_state": {"method": "r²SCAN+rVV10", "program": "dft", "energy_above_hull_meV_per_atom": 0, "magnetic_order": "none"}, "notes_on_the_results": {"notes": ["Every transition is moved up by 0.61 eV, which makes the least direct gap 4.70 eV, as in HSE06. The band gap in HSE06 is 4.55 eV, and without phonons nothing is absorbed between the two.", "The transition across r²SCAN+rVV10's least direct gap, at a point near k = (0, 0, 0.3), is forbidden or nearly so: its Kane energy 2|p|²/m is under 0.01 eV. The first transition at that point whose mean Kane energy is 1 eV or more lies 0.22 eV higher.", "Some polarisation reaches 1 per μm at 4.71 eV, and at 5.05 eV all of them do, a spread of 0.34 eV. The first polarisation lies along c and the last at 4° from a, 87° apart.", "Up to 12 eV, the mean ε₂, smoothed, has a peak of 10 at 6.5 eV.", "Spin–orbit coupling, which is left out, narrows the least direct gap by 0.66 eV, and may move the onsets by as much."]}, "run_times": {"this_property": ["HSE06 single point with band energies (34 atoms, 10 k-points, bands at 11 k-points): 71 s on 16 vCPUs (AMD EPYC).", "r²SCAN+rVV10 single point with independent-particle optics, 2 runs (34 atoms, 36 k-points): 35 s (1 k-point for the optics, 66 empty bands) and 6.8 min (124 empty bands) on 16 vCPUs (AMD EPYC).", "Together these used 2.3 vCPU-hours."]}}